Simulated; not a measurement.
{"formula": "La8Co3Ni2", "space_group": "C2/m", "property": "relaxed structure and formation energy", "method": {"name": "r²SCAN", "program": "dft", "known_error": "On alloys and other crystals with few anions or none in our tests, it missed measured formation enthalpies by 0.05 eV per atom and volumes by 1.5% on average. Its competing phases and elements may have used any of our builds. Put on one zero, their energies agreed within 0.13 meV per atom in nine of ten, but about one magnetic run in fifty ended in another state."}, "notes": ["A learned potential took the relaxation's first steps, and DFT finished it. No distortion of lower symmetry was looked for, except any that an order of spins or orbitals brings, so the crystal may be unstable against one.", "The hull is built from a list of measured and predicted phases of these elements, in the same method. Most of those were relaxed by a learned potential and then loosely by DFT, which in a few left the potential's cell as it was.", "In our tests the cohesive energies of 22 transition metals missed by 0.4 eV per atom on average, and a compound carries its elements' errors in proportion.", "The states at the Fermi level are averaged over about 0.1 eV.", "A label such as La1 counts that element's sites, in the structure's order.", "The formation energy is relative to double hcp La, ferromagnetic fcc Co (lower in r²SCAN than its usual form) and ferromagnetic fcc Ni.", "Our list of phases has no other structure of this formula, so none was compared.", "r²SCAN puts the magnetic metals Cr, Fe and Co too low in energy beside many of their compounds, so one that has been made can seem unstable, most of all where that element is among its competing phases. In our tests, the formation energies of CoSb, Co₂P, Zr₂Co, HfCo₂, FeGe, FeSi and Cr₃Si lay about 0.1 to 0.2 eV per atom above measured ones, but those of Pt's alloys with Cr or Fe (CrPt₃, FePt, FePt₃ and Fe₃Pt) lay about as far below."], "values": {"formation_energy_eV_per_atom": -0.015, "energy_above_hull_meV_per_atom": 121, "cohesive_energy_eV_per_atom": 4.24, "band_gap_eV": 0.0, "states_at_fermi_level_per_eV_per_atom": 0.82, "unenhanced_sommerfeld_coefficient_mJ_per_K2_per_mol_of_atoms": 1.93, "density_g_per_cm3": 6.28, "volume_Å3_per_atom": 28.56, "magnetic_order": "none", "dimensions_of_bonding": 3, "is_polar": false, "nearest_neighbours_Å": {"La–Co": 2.64, "La–Ni": 2.73}, "neighbours": {"La1": "3 Co (1 at 2.70 and 2 at 2.81 Å), 1 Ni at 2.92 Å and 1 La at 3.58 Å", "La2": "2 Co at 2.64 Å (94° apart), 1 Ni at 3.05 Å and 11 La at 3.60 to 4.17 Å", "La3": "2 Ni at 2.73 and 2.90 Å, 2 Co at 2.86 and 2.93 Å and 12 La at 3.85 to 4.18 Å", "Co1": "6 La (2 at 2.70 and 4 at 2.86 Å) and 2 Ni at 3.09 Å", "Co2": "6 La (2 at 2.64, 2 at 2.81 and 2 at 2.93 Å) [octahedron, uneven bonds, angles 79 to 97°]", "Ni": "6 La at 2.73 to 3.05 Å and 1 Co at 3.09 Å"}, "shortest_distances_of_other_pairs_Å": {"Co–Co": 3.86}, "lowest_mixture_of_other_formulas": [{"formula": "La7Ni3", "space_group": "P6_3mc", "share_of_atoms": 0.513, "formation_energy_eV_per_atom": -0.2, "structure_is_from": "the Materials Project"}, {"formula": "LaCo", "space_group": "P6_3/mmc", "share_of_atoms": 0.444, "formation_energy_eV_per_atom": -0.07, "structure_is_from": "our own calculations"}, {"formula": "La4Co", "space_group": "I4_1/amd", "share_of_atoms": 0.043, "formation_energy_eV_per_atom": -0.05, "structure_is_from": "Alexandria"}], "energy_above_that_mixture_meV_per_atom": 121}, "structure": {"cell": {"a": 12.924, "b": 8.184, "c": 7.022, "beta": 89.64}, "sites": [["La", "4i", 0.1044, 0, 0.3315], ["La", "4i", 0.3919, 0, 0.663], ["La", "8j", 0.1283, 0.2512, 0.8415], ["Co", "2a", 0, 0, 0], ["Co", "4h", 0, 0.2644, 0.5], ["Ni", "4i", 0.2388, 0, 0.9955]], "relaxed_in": "r²SCAN", "before_relaxation": {"source": "a calculated one from the Alexandria database", "space_group": "C2/m", "cell": {"a": 12.997, "b": 8.2, "c": 6.982, "beta": 90.21}, "sites": [["La", "4i", 0.1103, 0, 0.3312], ["La", "4i", 0.3824, 0, 0.665], ["La", "8j", 0.1231, 0.252, 0.8341], ["Co", "2a", 0, 0, 0], ["Co", "4h", 0, 0.2639, 0.5], ["Ni", "4i", 0.2417, 0, 0.995]]}}, "notes_on_the_results": {"notes": ["No lower state came from starting with parallel or opposed spins."]}, "run_times": {"relaxation_and_ground_state": ["The learned potential PET-OMat, first guess at the structure, which DFT may not use (13 atoms): 7 s on 4 vCPUs (AMD EPYC).", "r²SCAN single point (13 atoms, 30 k-points, spin-polarised): 83 s on 4 vCPUs (AMD EPYC).", "r²SCAN single point, 13 runs (13 atoms): from 7 s (120 k-points, light settings) to 73 s (120 k-points, spin-polarised, light settings) on 16 vCPUs, summing to 5.8 min.", "r²SCAN relaxation (13 atoms, 135 k-points, 9 steps): 32 s on 16 vCPUs (AMD EPYC).", "r²SCAN single point with band energies (13 atoms, 120 k-points, bands at 164 k-points): 38 s on 16 vCPUs (AMD EPYC).", "Together these used 2.0 vCPU-hours."]}}